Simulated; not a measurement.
{"formula": "TiICl2", "space_group": "P-1", "property": "refractive index and optical absorption", "method": {"name": "r²SCAN+U+rVV10 by independent particles, moved to HSE06's gap, without excitons, local fields, phonons or spin–orbit coupling", "program": "dft", "known_error": "We have no test on magnets, and in our tests on 54 other crystals with direct gaps over 1.2 eV, it missed the refractive index measured below the gap by 3% on average."}, "notes": ["In a magnet one shift for all transitions is crude, and those within an ion's own shell, which colour many such crystals, are missing. Local fields would lower the index and the absorption most for light polarised perpendicular to its layers. In our tests on four layered semiconductors, that index less the one within the layers was 0.2 to 0.6 too high, so a large birefringence may be half the real one, and a small one many times too small or of the wrong sign. If p, d or f levels of I form a band edge, spin–orbit coupling mixes them, which can brighten a weak or forbidden transition, though not one that parity forbids, and can shrink the spread between polarisations.", "HSE06 can hold up moments and open a false gap in a compound that is really a metal, as many with one d electron or a mixed valence are.", "The onsets share the error of HSE06's gap. In our tests on 44 magnetic insulators of 3d metals, HSE06 missed the measured gap, mostly an edge of absorption, by 0.7 eV on average, and was usually too wide.", "Coordinates of k are in the reciprocal axes of the conventional cell.", "The remaining notes are on the crystal's structure and ground state.", "In our tests on five chlorides and bromides, the gap in r²SCAN with a U was up to 1.5 eV too narrow.", "r²SCAN+U+rVV10 can choose the wrong magnetic order, or give one to a crystal that really has none.", "A U can give moments to a compound with one d electron that really has none, as it does the metal SrVO₃, and VO₂, whose ions really pair."], "caution": "The crystal's structure or ground state is in some doubt; see the notes after the results.", "values": {"refractive_index_at_long_wavelengths": 2.06, "electronic_permittivity": 4.23, "refractive_index_at_589_nm": 2.18, "refractive_index_at_589_nm_by_polarisation": {"at 24° from c": 2.11, "at 12° from a": 2.18, "at 35° from b": 2.25}, "birefringence_at_long_wavelengths": 0.099, "birefringence_at_589_nm": 0.139, "abbe_number": null, "onset_of_direct_absorption_at_1_per_μm_eV": 2.49, "onset_above_band_gap_eV": 0.07, "onset_of_direct_absorption_at_10_per_μm_eV": 3.45, "direct_absorption_at_589_nm_per_μm": 0, "efficiency_of_an_ideal_solar_cell_0.5_μm_thick_by_direct_absorption_percent": 11.9}, "structure": {"cell": {"a": 6.17, "b": 6.722, "c": 7.315, "alpha": 63.55, "beta": 66.81, "gamma": 62.92}, "sites": [["Ti", "2i", 0.1685, 0.1631, 0.5002], ["I", "2i", 0.2449, 0.5941, 0.2459], ["Cl", "2i", 0.0613, 0.7921, 0.7205], ["Cl", "2i", 0.4362, 0.0526, 0.7167]], "relaxed_in": "r²SCAN+U+rVV10 (U = 1.4 eV on Ti)", "starting_structure": "a calculated one, made by putting other elements into a structure from the Materials Project or the Crystallography Open Database and relaxing it with the learned potential PET-OMat"}, "ground_state": {"method": "r²SCAN+U+rVV10", "program": "dft", "energy_above_hull_meV_per_atom": 9, "magnetic_order": "ferromagnetic", "kind_of_order_is_decided_in_this_method": false}, "notes_on_the_results": {"notes": ["Every transition is moved up by 0.81 eV, which makes the least direct gap 2.45 eV, as in HSE06. The band gap in HSE06 is 2.43 eV, and without phonons nothing is absorbed between the two.", "The transition across r²SCAN+U+rVV10's least direct gap, at a point near k = (−0.34, 0.33, 0.1), is weak: its Kane energy 2|p|²/m is 0.04 eV, as a mean over polarisations. No transition at that point up to 3.0 eV higher has a mean Kane energy of 1 eV.", "Some polarisation reaches 1 per μm at 2.47 eV, and at 2.58 eV all of them do, a spread of 0.11 eV. The first polarisation lies at 40° from a and the last at 47° from c, 85° apart.", "Up to 9 eV, the mean ε₂, smoothed by 0.1 eV, has 5 peaks, of which the lowest in energy and the most prominent are 0.63 at 2.8 eV, 2.7 at 3.8 eV, 4.7 at 5.4 eV and 4.4 at 6.2 eV.", "The mean index rises by 0.1937 from 656 to 486 nm, for an Abbe number of 6.1, which doesn't count, since the crystal absorbs at or near those wavelengths.", "Sunlight (AM1.5G) offers 7.2 mA/cm² above the band gap of 2.43 eV, of which a film 500 nm thick on a mirror, with no reflection at its front, absorbs 6.1. With only the radiative loss of a perfect absorber with that gap, a film's efficiency would be 11.9%.", "The remaining notes are on the crystal's structure and ground state.", "The magnetic order is undecided, since the lowest states are too close to rank with confidence.", "The gap depends on the order: in r²SCAN+U+rVV10 and on the same k-points, another state, with opposed spins and no net moment, has a gap that is 0.07 eV wider."]}, "run_times": {"this_property": ["HSE06 single point with band energies (8 atoms, 36 k-points, bands at 10 k-points, spin-polarised): 42 s on 16 vCPUs (AMD EPYC).", "r²SCAN+U+rVV10 single point with independent-particle optics (8 atoms, 256 k-points, 96 bands, k·p interpolation between the k-points, spin-polarised): 77 s on 16 vCPUs (AMD EPYC).", "r²SCAN+U+rVV10 single point with independent-particle optics (8 atoms, 256 k-points, 1 k-point for the optics, 26 empty bands, spin-polarised): 5.2 min on 16 vCPUs (Intel Xeon).", "Together these used 1.9 vCPU-hours."]}}